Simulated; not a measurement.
{"formula": "YZn4", "space_group": "I4/mmm", "property": "relaxed structure and formation energy", "method": {"name": "r²SCAN", "program": "dft", "known_error": "On alloys and other crystals with few anions or none in our tests, it missed measured formation enthalpies by 0.05 eV per atom and volumes by 1.5% on average. Its competing phases and elements may have used any of our builds. Put on one zero, their energies agreed within 0.13 meV per atom in nine of ten, but about one magnetic run in fifty ended in another state."}, "notes": ["A learned potential took the relaxation's first steps, and DFT finished it. No distortion of lower symmetry was looked for, except any that an order of spins or orbitals brings, so the crystal may be unstable against one.", "The hull is built from a list of measured and predicted phases of these elements, in the same method. Most of those were relaxed by a learned potential and then loosely by DFT, which in a few left the potential's cell as it was.", "In our tests the cohesive energies of 22 transition metals missed by 0.4 eV per atom on average, and a compound carries its elements' errors in proportion.", "The states at the Fermi level are averaged over about 0.1 eV.", "The formation energy is relative to hcp Y (ferromagnetic in r²SCAN, unlike the real metal; the moments lower that metal by about 40 meV per Y atom) and hcp Zn."], "structure": {"cell": {"a": 6.144, "c": 4.549}, "sites": [["Y", "2a", 0, 0, 0], ["Zn", "8j", 0.1959, 0.5, 0]], "relaxed_in": "r²SCAN", "before_relaxation": {"source": "a calculated one from the Alexandria database", "space_group": "I4/mmm", "cell": {"a": 6.216, "c": 4.622}, "sites": [["Y", "2a", 0, 0, 0], ["Zn", "8j", 0.1969, 0.5, 0]]}}, "values": {"formation_energy_eV_per_atom": -0.279, "energy_above_hull_meV_per_atom": 91, "cohesive_energy_eV_per_atom": 2.28, "band_gap_eV": 0.0, "states_at_fermi_level_per_eV_per_atom": 0.23, "unenhanced_sommerfeld_coefficient_mJ_per_K2_per_mol_of_atoms": 0.54, "density_g_per_cm3": 6.78, "volume_Å3_per_atom": 17.17, "magnetic_order": "none", "dimensions_of_bonding": 3, "is_polar": false, "nearest_neighbours_Å": {"Zn–Zn": 2.41, "Y–Zn": 2.94}, "neighbours": {"Y": "16 Zn (8 at 2.94 and 8 at 3.30 Å)", "Zn": "7 Zn (1 at 2.41, 2 at 2.64 and 4 at 2.84 Å) and 4 Y (2 at 2.94 and 2 at 3.30 Å)"}, "lowest_mixture_of_other_formulas": [{"formula": "Y3Zn11", "space_group": "Immm", "share_of_atoms": 0.7, "formation_energy_eV_per_atom": -0.381, "structure_is_from": "the Materials Project"}, {"formula": "YZn5", "space_group": "P6/mmm", "share_of_atoms": 0.3, "formation_energy_eV_per_atom": -0.345, "structure_is_from": "the Materials Project"}], "energy_above_that_mixture_meV_per_atom": 91}, "notes_on_the_results": {"notes": ["Another structure of this formula, one built by analogy with a form of LaZn₄, in space group I4/mmm too but with its atoms arranged differently, lies 81 meV per atom below the crystal. That structure has a formation energy of −0.360 eV per atom and 17.7 Å³ per atom, and is listed with 5 atoms in its primitive cell. On its own mesh of k-points, that structure's gap is zero in r²SCAN.", "No lower state came from starting with parallel spins."]}, "run_times": {"relaxation_and_ground_state": ["The learned potential PET-MAD, first guess at the structure, which DFT may not use (5 atoms): 9 s on 4 vCPUs (AMD EPYC).", "r²SCAN single point, 5 runs (5 atoms): from 7 s (360 k-points, light settings) to 14 s (11×11×11 k-mesh) on 4 vCPUs (Intel Xeon), summing to 54 s.", "r²SCAN relaxation (5 atoms, 8×8×8 k-mesh, 5 steps): 15 s on 4 vCPUs (Intel Xeon).", "r²SCAN relaxation (5 atoms, 11×11×11 k-mesh, 5 steps): 10 s on 16 vCPUs (Intel Xeon).", "r²SCAN single point with band energies (5 atoms, 500 k-points, bands at 246 k-points): 17 s on 4 vCPUs (Intel Xeon).", "Together these used 9.0 vCPU-minutes."]}}